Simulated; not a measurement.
{"formula": "Rb3NaAu2Sb2", "space_group": "Pm", "property": "Mössbauer parameters", "of": {"nucleus": "197Au"}, "method": {"name": "r²SCAN+rVV10", "program": "dft", "known_error": "Those of linear gold(I) were 11 to 38% too small, and those of square-planar gold(III) up to 1.9 mm/s off, most of all where the measured one is near zero."}, "notes": ["Spin–orbit coupling is left out, which can move the gradients at and beside Au and Sb. In our tests it moved some heavy elements' by next to nothing, and Bi's in Bi₂Se₃ by over half.", "The line was fitted to shifts from −1.47 to +2.45 mm/s, so one outside that range may be further off.", "The remaining notes are on the crystal's structure and ground state.", "Without spin–orbit coupling, a narrow gap in r²SCAN+rVV10 of a compound of Sb, Te, Hg or Tl can be too wide as well as too narrow."], "values": {"sites": {"Au": {"isomer_shift_mm_per_s": null, "quadrupole_splitting_mm_per_s": -5.16, "Vzz_1e21_V_per_m2": -48.6, "asymmetry": 0.09, "Vzz_axis": "towards a neighbouring Sb"}}}, "structure": {"cell": {"a": 6.261, "b": 6.495, "c": 6.967, "beta": 107.13}, "sites": [["Rb", "1a", 0, 0, 0], ["Rb", "1a", 0.3713, 0, 0.6853], ["Rb", "1b", 0.0696, 0.5, 0.3126], ["Na", "1b", 0.7129, 0.5, 0.6291], ["Au", "2c", 0.5314, 0.2508, 0.1733], ["Sb", "1a", 0.7909, 0, 0.4424], ["Sb", "1b", 0.3089, 0.5, 0.8789]], "relaxed_in": "r²SCAN+rVV10", "starting_structure": "a calculated one from the Open Quantum Materials Database"}, "ground_state": {"method": "r²SCAN+rVV10", "program": "dft", "energy_above_hull_meV_per_atom": 27, "magnetic_order": "none"}, "notes_on_the_results": {"notes": ["The parameters are for atoms at rest. Velocities are for the γ ray of 77.3 keV. The splitting has the sign of eQVzz, for the ground level's tabulated quadrupole moment Q of +547 mb (Stone, IAEA, INDC(NDS)-0833, 2021).", "At Au the isomer shift comes out as +3.60 mm/s.", "By Löwdin's projections in the DFT code, Au's d orbitals hold 9.79 electrons, and dxy + dx²−y² − (dxz + dyz)/2 − dz² is +0.14, with z along the axis of Vzz. These counts move charge from anions to cations, so they compare only between sites with like neighbours, and to about 0.03 electron. A positive imbalance makes Vzz more positive, but uneven p orbitals, which aren't counted, often outweigh it.", "The isomer shift is against a source in Pt, from the density at the nucleus by a straight line that is fitted to the measured shifts of 12 sites. It misses those by nearly a fifth of their range, so the shift isn't given as a value."]}, "run_times": {"this_property": ["r²SCAN+rVV10 single point with electric field gradients (8 atoms, 150 k-points): 45 s on 4 vCPUs (Intel Xeon).", "r²SCAN+rVV10 single point (8 atoms, 150 k-points): 65 s on 4 vCPUs (Intel Xeon).", "Together these used 7.3 vCPU-minutes."]}}